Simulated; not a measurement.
{"step": "HF* → F* + H*", "covered_by": "F*, 15 in the cell, or 12.1 a nm²", "face": "tetragonal WSi₂(112)", "about": "Part of a network of reactions for the thermal atomic layer deposition of WSi2 on itself. The slab was cut from the crystal at rev-vdW-DF2's lattice (a = 3.226, c = 7.858 Å), and is 8.4 Å thick, with its lowest 57% of atoms held and Si outermost. In rev-vdW-DF2 it had the lowest surface energy of 19 endings of 9 low-index faces that aren't polar, each in its smallest cell, at chemical potentials midway between those of the film's equilibria with its two neighbouring solids. In rev-vdW-DF2's tests of this slab with Cl, CO and an adatom, a finer k-mesh than the energies' moved an energy of adsorption by up to 0.005 eV (0.3%), a wider cell (where the site was the same) by 0.04 eV (2.4%), and more held layers by 0.09 eV (5.5%), where the percentages are of those energies' mean size. Its outer atoms shift off their symmetric places, in patterns that lie within 0.02 eV a cell of one another. The film is taken to be this form of the crystal, though it may grow in another, or be amorphous.", "method": "Plane-wave PAW DFT in our DFT code. rev-vdW-DF2 made the structures and vibrations, from starts that learned potentials proposed, and r²SCAN+rVV10, optB88-vdW and RPBE are single points on those structures. optB88-vdW is close kin to rev-vdW-DF2, so their agreement shows little. RPBE has no dispersion, so it binds large fragments too weakly, to the slab and to each other. A star marks what is adsorbed. Energies are electronic, with no zero-point energy unless they say so. PET-MAD ran with D3 dispersion. The slab is W24Si60, with its lowest 48 atoms held, in a cell of 1.24 nm² by 25 Å, with a dipole correction. Its k-mesh is 2×2 shifted for structures and 3×3 for energies, which are extrapolated from a Gaussian smearing of 0.2 eV. Each energy had a search for lower electronic states. rev-vdW-DF2's also tested for a magnet, and the other methods have spin only where it found one. In a bond or a structure the slab's atoms are marked (s) and the layer's (l), and z is from the slab's highest atom under the layer alone. Atoms count as bonded within 1.22 times the sum of their covalent radii plus 0.1 Å, and hollows of different stacking aren't told apart. Wavenumbers are with the slab held still, so by the reduced mass the stretch of a bond to one of its atoms is too low, by up to about half where that atom is much the lighter. The layer is held still too, so the stretch of a heavy atom's bond to one of its light atoms can be several times too low. The layer's copies are spectators, and whatever the equation names is added to them. Every structure has that same count, which stay whole on the slab but are arranged anew, and its energy is taken against the layer alone, as its own search arranged it, which needn't be the lowest way. What is added can squeeze the spectators into the rest of a small cell, which can cost more than on a wide face at this coverage. Only a metal atom that is added, bare or in a complex, may bond to spectators, and not if one of its ligands is their like. Any other bond to one counts as another species, and so as another step. Whether such a layer would form, or last at a process's temperature, isn't tested here. Each reactant and product is at its lowest found, in a cell of its own with the whole layer.", "the_layer_alone_in_rev-vdW-DF2": {"copies_by_their_bonds": {"F to 1 Si": 10, "F to 1 Si and 1 W": 4, "F to 2 Si": 1}, "it_rebuilds_the_face": "It moves atoms of the slab by up to about 1.5 Å."}, "search": "The learned potential PET-MAD began 18 scans and 40 guesses with the bonds half made, tried tops in 112 further arrangements of the spectators, and refined the lowest. DFT tried 1 of its lowest paths, and a lower one may exist. Moves between sites, of the spectators too, are taken to be faster than the step.", "known_errors": ["Against 15 barriers of small molecules on Ru, Rh, Ir and NiAl, derived from measurements (three are those of functionals that match molecular beams, one of them RPBE), the mean absolute error was 0.41 eV (46% of the mean size) in rev-vdW-DF2, 0.50 (55%) in r²SCAN+rVV10, 0.35 (39%) in optB88-vdW and 0.16 (18%) in RPBE. On average rev-vdW-DF2 put the 7 from the gas 0.56 eV (77%) too low, the 5 splittings on the surface 0.29 eV (31%) too low and the 3 recombinations 0.28 eV (22%) too high. In rev-vdW-DF2, 29 differences between them of over 0.2 eV (0.87 on average) were 58% off, and 86% had the right sign. So rev-vdW-DF2 missed our pass mark (0.2 eV and 25%, with differences under 50% off and 85% right in sign). RPBE met it. Trends between faces are barely tested. No measured case had a halogen, a precursor or a large ligand, or was on Mo or a silicide.", "That check is of clean faces. Among spectators only two values were checked, water's binding among O on Ru and CO's barrier to burning among O on Rh (with 0.44 of a layer, against the measured 0.5), and the mean absolute error was 0.18 eV (20% of the mean size) in rev-vdW-DF2, 0.33 (37%) in r²SCAN+rVV10, 0.18 (21%) in optB88-vdW and 0.27 (30%) in RPBE. These are too few for a pass.", "A lower arrangement may exist. A fragment that is no step's reactant has seldom had such a start.", "Of 161 random states and tops on covered faces, a search twice as long from another seed found one lower by over 0.1 eV for 29 (18%), by 1.12 eV at most, and only a higher one for 25. It found one for 1 of the 2 that had none.", "In 14 random cases with no spin in the narrower cells, VASP's r²SCAN+rVV10 gave the saddles' heights over their two ends within 0.008 eV of this program's on average (1.0% of their mean size), and 0.04 eV at worst."], "outcome": "The top is a saddle that was converged on DFT's forces, with a negative curvature along its mode. DFT relaxations from its two sides gave the structures before and after it. Those could stop at 0.05 eV/Å, so either may be a shelf and no true minimum. The saddle's mode hardly changes the reacting F–H distance, so it's mainly another motion, such as a turn, a slide or an approach to the slab.", "top_above_the_reactants_eV": {"covered": {"rev-vdW-DF2": 0.22, "r²SCAN+rVV10": 0.31, "optB88-vdW": 0.13, "RPBE": 0.29, "range": "0.18 eV, 76% of their mean size (0.18 eV without RPBE)"}, "clean": {"rev-vdW-DF2": 0.34, "r²SCAN+rVV10": 0.29, "optB88-vdW": 0.38, "RPBE": 0.49}}, "top_above_the_free_molecule_eV": {"covered": {"rev-vdW-DF2": -0.09, "r²SCAN+rVV10": -0.11, "optB88-vdW": -0.23, "RPBE": 0.37, "range": "0.60 eV, 300% of their mean size (0.14 eV without RPBE)", "signs": "differ, but only by RPBE's"}, "clean": {"rev-vdW-DF2": 0.08, "r²SCAN+rVV10": -0.01, "optB88-vdW": 0.11, "RPBE": 0.41}}, "top_above_the_products_eV": {"covered": {"rev-vdW-DF2": 1.16, "r²SCAN+rVV10": 1.37, "optB88-vdW": 1.17, "RPBE": 1.13, "range": "0.24 eV, 20% of their mean size (0.21 eV without RPBE)"}, "clean": {"rev-vdW-DF2": 2.42, "r²SCAN+rVV10": 2.61, "optB88-vdW": 2.53, "RPBE": 2.51}}, "reaction_energy_eV": {"covered": {"rev-vdW-DF2": -0.94, "r²SCAN+rVV10": -1.06, "optB88-vdW": -1.04, "RPBE": -0.84, "range": "0.22 eV, 23% of their mean size (0.12 eV without RPBE)", "signs": "agree"}, "clean": {"rev-vdW-DF2": -2.08, "r²SCAN+rVV10": -2.32, "optB88-vdW": -2.15, "RPBE": -2.02}}, "rise_of_the_top_from_the_clean_face_eV": {"rev-vdW-DF2": -0.17, "r²SCAN+rVV10": -0.1, "optB88-vdW": -0.34, "RPBE": -0.04, "range": "0.30 eV, 185% of their mean size (0.24 eV without RPBE)", "signs": "agree"}, "rates": {"about": "By transition-state theory, at kT/h over the highest in free energy of the top and the two sides, with no tunnelling, diffusion or count of equivalent paths. Where two fragments meet, a constant is per site, and is to be multiplied by both coverages. The adsorbate's atoms vibrate harmonically on a rigid slab, with imaginary modes and those under 50 cm⁻¹ raised to that, which understates the entropy of what is loosely bound. They leave out the layer's own vibrations and the entropy of its arrangements.", "°C": [200, 300, 400], "forward": {"rev-vdW-DF2_zero_point_change_to_the_top_eV": -0.03, "rev-vdW-DF2_prefactor_over_the_top_at_300_°C_per_s": "1.9e+12", "log10_rate_constant_per_s": {"rev-vdW-DF2": [10.2, 10.6, 10.8], "r²SCAN+rVV10": [9.3, 9.8, 10.2], "optB88-vdW": [11.2, 11.4, 11.5], "RPBE": [9.5, 10.0, 10.3], "range": [1.9, 1.6, 1.3], "range_without_RPBE": [1.9, 1.6, 1.3]}}, "backward": {"rev-vdW-DF2_zero_point_change_to_the_top_eV": 0.02, "rev-vdW-DF2_prefactor_over_the_top_at_300_°C_per_s": "2.3e+13", "log10_rate_constant_per_s": {"rev-vdW-DF2": [0.7, 3.0, 4.6], "r²SCAN+rVV10": [-1.5, 1.1, 3.0], "optB88-vdW": [0.6, 2.9, 4.5], "RPBE": [1.1, 3.3, 4.8], "range": [2.6, 2.2, 1.8], "range_without_RPBE": [2.2, 1.9, 1.6]}}, "from_the_gas": {"about": "Of an ideal gas that is trapped at every collision, and then either leaves or takes this step, on 15 sites a nm². It assumes a free way to where the path begins, which may be a ready hole in the layer, so the real chance may be orders of magnitude lower.", "collisions_per_site_and_s_at_10_Pa": [18000.0, 16000.0, 15000.0], "log10_chance_per_collision_if_the_way_in_is_free": {"rev-vdW-DF2": [-1.8, -1.9, -1.9], "r²SCAN+rVV10": [-1.5, -1.6, -1.7], "optB88-vdW": [-0.4, -0.7, -0.8], "RPBE": [-6.7, -5.9, -5.3], "range": [6.3, 5.2, 4.5], "range_without_RPBE": [1.4, 1.2, 1.1]}}}, "in_rev-vdW-DF2": {"apart": {"HF*": "it lies clear of the slab", "F*": "F to 1 Si", "H*": "H to 1 Si"}, "along_the_path": {"before": {"eV_against_the_top_on_the_structures_mesh": -0.09, "parting_F1–H2_Å": 0.95, "bonded": "no bond to the slab"}, "top": {"eV_against_the_top_on_the_structures_mesh": 0.0, "parting_F1–H2_Å": 0.97, "bonded": "F to 1 Si"}, "after": {"eV_against_the_top_on_the_structures_mesh": -1.08, "parting_F1–H2_Å": 2.24, "bonded": "F to 1 Si; H to 1 Si and 1 W"}}, "at_the_top": {"bonds_to_the_slab_Å": {"F1–Si(s)": [2.13]}, "own_bonds_Å": {"F1–H2": 0.97}, "bader_charge_e": -0.05, "bader_charges_e": {"F1": -0.74, "H2": 0.69}, "work_function_eV": {"the_layer_alone": 6.64, "with_it": 6.42}, "wavenumbers_cm-1": "187i 108 219 295 631 3244", "to_the_nearest_spectators_Å": ["H2–F(l) 2.18", "F1–F(l) 2.49", "F1–F(l) 2.97"], "structure_Å": "F1 0.00 0.00 0.83; H2 -0.81 0.30 0.39; Si(s) 1.61 -0.20 -0.55; F(l) -2.50 1.58 0.89; F(l) 2.45 -0.44 0.80; F(l) -0.02 2.95 0.56"}}, "doubts": ["The barrier to getting through the layer from the gas has no estimate here, and may be what limits this step."], "notes_on_the_results": {"doubts": ["HF*, with the layer, moves an atom of the slab by about 1.46 Å, so it doesn't simply lie on the face as that was cut.", "In rev-vdW-DF2 1 of 5 starts of HF* didn't stay as they were. The lowest of those moved an atom of the surface by 2.1 Å, 0.27 eV above the given state.", "F*, with the layer, moves an atom of the slab by about 1.53 Å, so it doesn't simply lie on the face as that was cut.", "H*, with the layer, moves an atom of the slab by about 1.5 Å, so it doesn't simply lie on the face as that was cut.", "The top, with the layer, moves an atom of the slab by about 1.49 Å, so it doesn't simply lie on the face as that was cut."]}, "run_times": ["a search for a fragment's layers with the learned potential PET-MAD (113 atoms): 4,293 s on 16 vCPUs (AMD EPYC).", "anneals by molecular dynamics, and relaxations with a learned potential, and not DFT (99 atoms): 111 s on one shared H100.", "relaxations with a learned potential, and not DFT (99 atoms): 3 s on one shared H100.", "rev-vdW-DF2 relaxation of a slab in our DFT code, 5 runs (99 atoms): 69 to 120 s each on 16 vCPUs (AMD EPYC).", "rev-vdW-DF2 single point on a slab in our DFT code, with a search for lower electronic states, 5 runs (99 to 101 atoms): 26 to 324 s each on 16 vCPUs (AMD EPYC, Intel Xeon).", "a search for a fragment's poses with the learned potential PET-MAD (86 atoms): 219 s on 16 vCPUs (AMD EPYC).", "a search for a step's saddles with the learned potential PET-MAD, 2 runs (86 to 101 atoms): 1,675 to 3,889 s each on 16 vCPUs (AMD EPYC, Intel Xeon).", "a search for a fragment's poses among spectators with the learned potential PET-MAD (101 atoms): 620 s on 16 vCPUs (AMD EPYC).", "rev-vdW-DF2 search for a saddle and its ends in our DFT code, with the learned potential PET-MAD choosing the steps (101 atoms): 793 s on 16 vCPUs (Intel Xeon).", "r²SCAN+rVV10 single point on a slab in our DFT code, with a search for lower electronic states, 3 runs (99 to 101 atoms): 94 to 165 s each on 16 vCPUs (AMD EPYC).", "optB88-vdW single point on a slab in our DFT code, with a search for lower electronic states, 3 runs (99 to 101 atoms): 36 to 106 s each on 16 vCPUs (AMD EPYC, Intel Xeon).", "RPBE single point on a slab in our DFT code, with a search for lower electronic states, 3 runs (99 to 101 atoms): 40 to 77 s each on 16 vCPUs (AMD EPYC, Intel Xeon).", "rev-vdW-DF2 force constants of an adsorbate by finite differences in our DFT code (101 atoms): 166 s on 16 vCPUs (AMD EPYC)."]}